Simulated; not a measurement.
{"formula": "Ga3AlAs4", "space_group": "P-43m", "property": "point defect", "of": {"defect": "Mg on Ga's site"}, "method": {"name": "HSE06 supercell at one k-point, with the atoms relaxed from where r²SCAN left them after a search in PBEsol, and corrected for its size, with r²SCAN's changes of energy in a larger supercell of 96 atoms", "program": "VASP 6.6.1, with our DFT code for the band gap and the permittivities, and pydefect 0.10.1 for the correction", "known_error": "Only two deep acceptors' levels were checked, which were 0.06 and 0.13 eV deeper than measured; those tests had no larger supercell and no relaxation in the hybrid."}, "notes": ["Charges from +1 to −1 were calculated, in a supercell of 48 atoms whose images lie 9.8 Å apart. There, at one mean-value k-point, away from Γ, VASP relaxed seven defect structures with PBEsol, and then, with r²SCAN, the best at each charge that the defect held. A relaxation stops, often at its first step in the second functional, once it is predicted to gain under 4 meV more in the first or 8 meV in the second, and that gain is counted. One that runs out of steps may have up to 50 meV left. The size correction (after Kumagai and Oba) uses a static permittivity of 12.6.", "Only the nearest neighbours are listed, so longer bonds may be left out.", "A shallow level's depth isn't the hybrid's own, since the model takes its mass and permittivity from the study in r²SCAN.", "The remaining notes are on the crystal's structure and ground state.", "The gap in r²SCAN is typically 20 to 30% too narrow, by our tests."], "caution": "Some of these results are doubtful; see the notes after them.", "values": {"host_band_gap_eV": 1.66, "stable_charges": [0, -1], "transition_levels": [{"charges": "0/-1", "above_valence_band_eV": 0.04, "below_conduction_band_eV": 1.62, "kind": "shallow acceptor"}]}, "structure": {"cell": {"a": 5.671}, "sites": [["Ga", "3c", 0, 0.5, 0.5], ["Al", "1a", 0, 0, 0], ["As", "4e", 0.2498, 0.2498, 0.2498]], "relaxed_in": "r²SCAN", "starting_structure": "an ordered model of a disordered alloy, made by putting other elements into a structure from the Materials Project or the Crystallography Open Database and relaxing it with the learned potential PET-OMat"}, "ground_state": {"method": "r²SCAN", "program": "our DFT code", "energy_above_hull_meV_per_atom": 3, "magnetic_order": "none"}, "notes_on_the_results": {"notes": ["VASP then relaxed the perfect cell and two of the defect's structures in HSE06, on the same lattice. The perfect cell's atoms hardly moved. The valence-band top is the perfect cell's highest level, moved by r²SCAN's step from its k-point to the true top, and the gap of 1.7 eV is HSE06's by our DFT code.", "With r²SCAN, VASP also relaxed the states that are stable or nearly so in a larger supercell, of 96 atoms whose images lie 13.9 Å apart, and corrected them likewise. That changed their energies by +0.01 eV at −1. HSE06 wasn't run in that cell, and its energies at those charges are given the same changes.", "As the Fermi level rises through the gap, the defect's charge goes from 0 to −1. (0/−1) is shallow: no deeper state of its hole was found, and a hydrogen-like model with a calculated band mass of 0.5 free-electron masses binds it by roughly 0.043 eV. No positive state was found to be stable in the gap.", "Counting from the valence-band top, the study from r²SCAN's energies, in the same gap, has (0/−1) shallow, about 0.043 eV from the valence-band top by a hydrogen-like model.", "At a charge of −1, it has 4 As at 2.54 Å, where Ga had 4 As at 2.46 Å.", "In HSE06 some of the charge is in a band at a charge of 0, so that state is left out.", "The defect's own relaxation in HSE06 gained 0.00 eV at −1.", "These further numbers aren't settled. A state at a charge of 0 isn't counted, since some of the charge is in a band. If it is counted, then by HSE06's own states, at 0 and −1, (0/−1) lies 0.20 eV inside the valence band. The energy of so spread a hole depends on the cell. At its one k-point, the perfect crystal's highest filled level lies 0.63 eV below the valence-band top, and the hole gains up to 0.12 eV by exchange with itself."]}, "run_times": {"this_property": ["Our DFT code, r²SCAN single point (8 atoms, 54 k-points): 5 s on 4 vCPUs (AMD EPYC).", "Our DFT code, HSE06 single point with band energies (8 atoms, 5×5×5 k-mesh, bands at 1 k-point): 34 s on 16 vCPUs (AMD EPYC).", "Our DFT code, r²SCAN single point with band energies (8 atoms, 5×5×5 k-mesh, bands at 4 k-points): 5 s on 4 vCPUs (AMD EPYC).", "Our DFT code, r²SCAN DFPT Γ-point phonons, permittivity and Born charges with their ground state (8 atoms, 128 k-points, 432-point k-mesh for the density and further k-points of its own for the field's response): 35 s on 16 vCPUs (AMD EPYC).", "pydefect, finite-size charge corrections, 8 runs: 1 to 3 s each on 4 vCPUs (AMD EPYC), summing to 16 s.", "Its runs, timed or not, include those on the perfect crystal, and the semilocal search for the defect's structures."]}}